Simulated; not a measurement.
{"material": "Im-3m Ir₃Ge₇(110) on P2₁3 CoSi(110)", "family": "joints between two conductors", "design": {"substrate": "CoSi", "film": "Ir3Ge7", "fit": 1}, "method": "One abrupt interface between two stoichiometric slabs in vacuum, at 0 K, with the film strained to the substrate. Indices are on the axes of each space group's standard setting. Each crystal was relaxed beforehand in r²SCAN+rVV10 in VASP. The learned potential PET-MAD ranked its faces and endings, and with D3 chose the arrangement, and but for magnetic metals and some other magnets set the film's thinning and inner displacements and each slab's far face, which DFT holds as they are. r²SCAN+rVV10 in our DFT code (PAW, 480 eV, dipole correction) relaxed up to 6 Å on each side of the interface, and the same atoms of each slab alone, for up to three pairs of endings. The values are those of the pair with the highest work of separation less the cost of its two cuts, which is the potential's less what the bare slabs gain in DFT.", "check_against_measurements": {"summary": "The works were compared with published values for 30 pairs. The 6 pairs of solid elements, whose values rest on estimated surface energies, were 0.27 J/m² off (root mean square), but the 24 of a metal on a carbide, nitride or boride, mostly measured as liquid drops and then raised by 28% (the median by which the solid metals' calculated surface energies exceed their liquids' measured surface tensions), were 1.3 J/m² too high on average, and their differences hardly beat predicting none (1.15 against 1.26 J/m²). The work functions of 41 faces, nearly all of elements, were 0.31 eV off, and 0.11 eV too low on average. Works between other compounds, and the distance, are unchecked. About a fifth of the library was added after this comparison: most of its magnets, ordered alloys and semimetals, every crystal of over 24 atoms, and those with Pr, Nd or a noble gas.", "properties": {"work of separation": {"bar": "missed, with an error in a change of 1.18 J/m², against a bar of 0.45 and 1.44 for predicting no change", "least_change_taken_as_resolved": "1.45 J/m²"}, "contact potential": {"bar": "missed, with an error in a change of 0.41 eV, against a bar of 0.30 and 0.82 for predicting no change", "least_change_taken_as_resolved": "0.45 eV"}}}, "warnings": ["Nothing tests how far the two crystals would react in time, or whether this interface could be grown. Other faces, endings or oxygen contents can give very different values."], "substrate": {"formula": "CoSi", "space_group": "P2_13", "lattice_lengths_A": [4.376, 4.376, 4.376], "face": "(110)", "cells_in_the_ending": 1, "outer_planes_before_relaxing": "Si, CoSi at 0.6 Å, Co₂ at 1.4 Å, CoSi at 2.1 Å", "on_the_relaxed_bare_face": "each element's outermost atom lies at a depth of 0.0 Å for Si and 0.6 Å for Co", "bare_work_function_eV": 5.1}, "film": {"formula": "Ir3Ge7", "space_group": "Im-3m", "lattice_lengths_A": [8.674, 8.674, 8.674], "face": "(110)", "cells_in_the_ending": 1, "outer_planes_before_relaxing": "Ir₂Ge₂, Ge₂ at 1.0 Å, Ir₂Ge₂ at 2.0 Å, Ge₂ at 2.5 Å", "on_the_relaxed_bare_face": "each element's outermost atom lies at a depth of 0.0 Å for Ge and 0.3 Å for Ir", "note": "The lattice lengths are the unstrained crystal's, and the bare levels the strained film's.", "bare_work_function_eV": 4.79}, "fit": "1 cell of Ir₃Ge₇(110) on 2 of CoSi(110), with [1-11] along [1-11], in 54.2 Å² and 104 atoms; the film is strained by +0.9% and +0.9% in the plane and −0.4% along its normal", "values": {"work_of_separation_J_per_m2": 2.52, "shortest_distance_across_A": 2.27, "contact_potential_eV": -0.31}, "standard_errors": {"work_of_separation_J_per_m2": 0.12, "contact_potential_eV": 0.11}, "definitions": {"work_of_separation_J_per_m2": "The energy to part the interface into two relaxed slabs, with the film still strained.", "shortest_distance_across_A": "The shortest distance between an atom of the substrate and one of the film.", "contact_potential_eV": "The film's work function less the substrate's, on the bare faces that join.", "standard_errors": "Rough allowances for tied endings, a field in a slab, charge in r²SCAN's bands or a semimetal's gap on the k-mesh. They aren't statistical, and leave out the method's own error."}, "search": ["the learned potential PET-MAD, with D3's dispersion, relaxed 32 placings of 3 pairs of endings, and has a work of separation of 2.66 J/m² for this one", "CoSi ends, before relaxing and in one cell of its face, in Si, CoSi at 0.6 Å, Co₂ at 1.4 Å, CoSi at 2.1 Å", "Ir₃Ge₇ ends, before relaxing and in one cell of its face, in Ir₂Ge₂, Ge₂ at 1.0 Å, Ir₂Ge₂ at 2.0 Å, Ge₂ at 2.5 Å"], "other_endings": ["in the same DFT with Ir₃Ge₇ ending in Ge, Ir₂Ge₂ at 1.0 Å, Ge₂ at 1.5 Å (the cut goes through a plane of Ge₂, and leaves it partly filled, with Ge), which ranks 0.12 J/m² behind: contact potential −0.53 eV and work of separation 2.28 J/m², with a bare work function of 4.57 eV for Ir₃Ge₇ and Ir–Si nearest across (its joined cell's furthest atom, of Ir, moved 0.33 Å)", "in the same DFT with Ir₃Ge₇ ending in Ge₂, Ir₂Ge₄ at 1.5 Å, which ranks 0.34 J/m² behind: contact potential −0.51 eV and work of separation 2.07 J/m², with a bare work function of 4.59 eV for Ir₃Ge₇ and Ge–Co nearest across (its joined cell's furthest atom, of Ge, moved 1.81 Å; less sure, for a rearranged joined cell and the start of a reaction or of mixing)", "another pair of endings ties with the first, in this ranking or in the potential's alone, so its values could have come first"], "bonding": "shortest distance across 2.27 Å (Ir–Si, the film's atom first); contacts within 1.17 times their covalent radii and 0.7 Å of both atoms' shortest: Ir–Si 5.5 per nm² at 2.27–2.43 Å, Ge–Co 3.7 per nm² at 2.42–2.47 Å, Ge–Si 7.4 per nm² at 2.55–2.67 Å, Ir–Co 5.5 per nm² at 2.69–2.88 Å", "structure": {"cell_A": [[4.376, 6.188, 0.0], [-4.376, 6.188, 0.0], [0.0, 0.0, 38.4]], "symbols": "Si Co Si Co Co Co Si Si Si Co Si Co Co Co Si Si Si Co Si Co Co Co Si Si Si Co Si Co Co Co Si Si Si Co Si Co Co Co Si Si Si Co Si Co Co Co Si Si Si Co Si Co Co Co Si Si Si Co Si Co Co Co Si Si Ge Ge Ir Ir Ge Ge Ge Ge Ge Ge Ge Ge Ir Ir Ge Ge Ir Ir Ge Ge Ge Ge Ir Ir Ge Ge Ge Ge Ge Ge Ge Ge Ir Ir Ge Ge Ir Ir Ge Ge", "substrate_atoms": 64, "positions_from_the_learned_potential_A": [[-1.73, 6.06, 6.76], [0.48, 5.53, 7.33], [1.74, 3.65, 7.32], [-0.49, 9.35, 7.97], [-2.63, 7.71, 8.15], [2.65, 5.31, 8.89], [-0.4, 7.2, 8.65], [0.41, 4.65, 9.4], [-1.78, 9.26, 9.77], [0.47, 2.43, 10.36], [-2.6, 6.78, 10.34], [-0.47, 6.19, 11.01], [1.73, 4.64, 11.26], [-1.72, 8.39, 11.9], [-0.41, 10.25, 11.89], [0.41, 1.55, 12.46], [-1.78, 6.19, 12.85], [0.46, 5.53, 13.43], [1.78, 3.67, 13.44], [-0.47, 9.28, 14.06], [-2.65, 7.73, 14.31], [2.64, 5.3, 14.97], [-0.41, 7.14, 14.97], [0.42, 4.67, 15.56], [-1.77, 9.28, 15.93], [0.48, 2.44, 16.43], [-2.58, 6.74, 16.62], [-0.46, 6.19, 17.25], [1.71, 4.63, 17.41], [-1.73, 8.39, 18.03], [-0.49, 10.32, 18.03], [0.38, 1.51, 18.51], [2.65, 6.06, 6.76], [-3.89, 5.53, 7.33], [1.74, 9.84, 7.32], [-0.49, 3.16, 7.97], [1.75, 7.71, 8.15], [-1.72, 5.31, 8.89], [-0.4, 1.01, 8.65], [0.41, 10.84, 9.4], [-1.78, 3.07, 9.77], [0.47, 8.62, 10.36], [1.78, 6.78, 10.34], [3.91, 6.19, 11.01], [-2.65, 4.64, 11.26], [2.65, 8.39, 11.9], [-0.41, 4.06, 11.89], [0.41, 7.74, 12.46], [2.6, 6.19, 12.85], [-3.91, 5.53, 13.43], [1.77, 9.86, 13.43], [-0.46, 3.1, 14.06], [1.72, 7.73, 14.29], [-1.73, 5.3, 14.99], [-0.41, 0.96, 14.96], [0.4, 10.86, 15.55], [-1.79, 3.12, 15.88], [0.46, 8.65, 16.38], [1.77, 6.73, 16.6], [3.93, 6.2, 17.12], [-2.7, 4.6, 17.43], [2.62, 8.38, 17.88], [-0.43, 4.0, 17.94], [0.52, 7.99, 18.46], [3.87, 6.34, 31.63], [-0.51, 9.74, 31.64], [-3.44, 4.93, 29.93], [2.43, 4.93, 29.93], [-1.91, 6.91, 30.19], [0.92, 2.93, 30.18], [-1.92, 2.94, 30.18], [0.92, 6.92, 30.18], [-0.5, 9.52, 28.62], [3.87, 6.52, 28.62], [-1.93, 4.93, 28.01], [0.92, 4.93, 28.01], [-0.5, 2.85, 27.95], [-0.51, 7.01, 27.94], [1.69, 8.02, 27.14], [-2.69, 8.02, 27.14], [-0.51, 0.84, 26.04], [-0.5, 9.02, 26.04], [-3.42, 4.93, 26.0], [2.41, 4.93, 26.01], [-0.5, 6.48, 25.48], [-0.5, 3.38, 25.48], [0.91, 4.93, 23.98], [-1.92, 4.93, 23.99], [2.4, 6.99, 23.97], [0.96, 9.05, 23.97], [-1.96, 9.05, 23.96], [-3.41, 7.0, 23.96], [-0.5, 3.42, 22.52], [-0.51, 6.42, 22.47], [2.5, 4.92, 21.85], [0.85, 11.12, 21.88], [-0.49, 8.93, 21.97], [-0.52, 0.9, 21.98], [-2.67, 8.07, 20.73], [1.68, 8.04, 20.81], [-0.59, 6.84, 20.08], [-0.55, 3.0, 20.14], [1.06, 4.96, 19.76], [-2.16, 4.94, 19.75]], "relaxed_positions_A": [[-1.73, 6.06, 6.76], [0.48, 5.53, 7.33], [1.74, 3.65, 7.32], [-0.49, 9.35, 7.97], [-2.63, 7.71, 8.15], [2.65, 5.31, 8.89], [-0.4, 7.2, 8.65], [0.41, 4.65, 9.4], [-1.78, 9.26, 9.77], [0.47, 2.43, 10.36], [-2.6, 6.78, 10.34], [-0.47, 6.19, 11.01], [1.73, 4.64, 11.26], [-1.72, 8.39, 11.9], [-0.41, 10.25, 11.89], [0.41, 1.55, 12.46], [-1.78, 6.19, 12.85], [0.46, 5.54, 13.44], [1.77, 3.67, 13.45], [-0.47, 9.28, 14.06], [-2.64, 7.73, 14.34], [2.64, 5.3, 15.0], [-0.42, 7.14, 14.98], [0.41, 4.67, 15.57], [-1.78, 9.28, 15.95], [0.48, 2.44, 16.47], [-2.58, 6.72, 16.65], [-0.46, 6.21, 17.3], [1.69, 4.63, 17.44], [-1.72, 8.4, 18.07], [-0.51, 10.34, 18.06], [0.41, 1.55, 18.55], [2.65, 6.06, 6.76], [-3.89, 5.53, 7.33], [1.74, 9.84, 7.32], [-0.49, 3.16, 7.97], [1.75, 7.71, 8.15], [-1.72, 5.31, 8.89], [-0.4, 1.01, 8.65], [0.41, 10.84, 9.4], [-1.78, 3.07, 9.77], [0.47, 8.62, 10.36], [1.78, 6.78, 10.34], [3.91, 6.19, 11.01], [-2.65, 4.64, 11.26], [2.65, 8.39, 11.9], [-0.41, 4.06, 11.89], [0.41, 7.74, 12.46], [2.6, 6.19, 12.85], [-3.92, 5.54, 13.44], [1.77, 9.86, 13.44], [-0.46, 3.1, 14.07], [1.72, 7.72, 14.32], [-1.73, 5.29, 15.02], [-0.41, 0.96, 14.98], [0.41, 10.85, 15.57], [-1.8, 3.1, 15.9], [0.45, 8.65, 16.41], [1.78, 6.73, 16.6], [3.94, 6.21, 17.18], [-2.73, 4.56, 17.49], [2.63, 8.35, 17.92], [-0.45, 4.01, 17.97], [0.53, 8.03, 18.49], [3.88, 6.37, 31.64], [-0.51, 9.77, 31.65], [-3.44, 4.96, 29.94], [2.43, 4.95, 29.94], [-1.91, 6.94, 30.19], [0.92, 2.96, 30.19], [-1.92, 2.97, 30.19], [0.92, 6.94, 30.19], [-0.5, 9.55, 28.63], [3.87, 6.55, 28.62], [-1.93, 4.96, 28.02], [0.92, 4.95, 28.02], [-0.5, 2.88, 27.96], [-0.5, 7.04, 27.95], [1.69, 8.05, 27.15], [-2.69, 8.05, 27.15], [-0.5, 0.87, 26.05], [-0.49, 9.05, 26.05], [-3.42, 4.96, 26.01], [2.42, 4.96, 26.02], [-0.5, 6.51, 25.49], [-0.5, 3.41, 25.49], [0.93, 4.96, 23.97], [-1.93, 4.96, 23.99], [2.41, 7.01, 24.0], [0.96, 9.08, 23.98], [-1.96, 9.09, 23.99], [-3.42, 7.01, 23.98], [-0.49, 3.46, 22.56], [-0.5, 6.43, 22.5], [2.51, 4.95, 21.9], [0.85, 11.13, 21.94], [-0.51, 8.95, 21.97], [-0.53, 0.93, 21.99], [-2.69, 8.08, 20.77], [1.67, 8.04, 20.84], [-0.59, 6.89, 20.09], [-0.56, 3.02, 20.18], [1.03, 4.99, 19.79], [-2.14, 4.98, 19.8]], "largest_force_eV_per_A": 0.025}, "run_times": ["structure search with the learned potential PET-MAD and D3 (104 atoms): 287 s on 16 vCPUs (AMD EPYC).", "r²SCAN+rVV10 relaxation of a slab in our DFT code, 7 runs (40 to 104 atoms): 41 to 258 s each on 16 vCPUs (AMD EPYC, Intel Xeon).", "r²SCAN+rVV10 single point of a slab in our DFT code, 7 runs (40 to 104 atoms): 91 to 802 s each on 16 vCPUs (Intel Xeon)."]}